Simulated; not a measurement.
{"material": "amorphous Ho₀.₉Si₀.₁O₁.₅₅ on GaN", "family": "amorphous insulators on GaN and silicon carbide", "design": {"channel": "GaN", "host": "Ho", "guest": "Si", "share": 0.1, "nitrogen": 0}, "what": "band alignment of amorphous Ho₀.₉Si₀.₁O₁.₅₅ on GaN(0001)", "method": "The line-up is the mean of 10 stacks in r²SCAN, and the insulator's edges are the median of 6 vibrating cells in dielectric-dependent PBE0. All were quenched with the learned potential PET-MAD. The channel's edges are HSE06's, with spin–orbit coupling. The code is our DFT code, but for the channel's lattice and spin–orbit shift and the permittivity, which are VASP's. The interfaces are abrupt, with no interlayer. A stack has a gap if r²SCAN gives it over 0.3 eV at its one k-point. The others are averaged in, and the barriers are unsound if they are the majority. The optical permittivity is from r²SCAN in VASP.", "check_against_measurements": {"summary": "Barriers for holes were compared with 18 photoemission values from three groups, mostly of simple oxides on GaN. A change of insulator within one group's values was 0.63 eV off, against 1.03 eV for predicting no change, but among the metal oxides alone it was hardly better than predicting no change. Barriers for electrons failed the same check (1.6 eV off, no better than no change), and oxynitrides, the interface's own dipole and the other properties are unchecked.", "properties": {"barrier for holes": {"bar": "missed, with an error in a change of 0.63 eV, where 0.5 was allowed and predicting no change gives 1.03", "least_change_taken_as_resolved": "0.65 eV"}}, "failed": {"barrier for electrons": "an error in a change of 1.63 eV, against a bar of 0.50 and 1.60 for predicting no change"}}, "known_limit": "Against 12 measured cases on GaN and SiC, ten of this method's conduction edges were within about 0.8 eV, as often high as low. MgO's was about 3 eV too low, and that of an oxide of Al and Ti 1.5 eV too high. So a change in the barrier for electrons between insulators was no better than predicting none. Where our DFT code holds a lanthanide's 4f shell in the core, it uses pslibrary's PAW files with an added f projector. That projector was set by agreement with VASP, so a repeat in VASP isn't wholly independent.", "caveats": ["The learned potential treated Ho as Y. DFT has Ho with its 4f shell in the core, so the edges leave out any 4f levels.", "By our own rule, a cell is partly crystallised if its cations' strongest Bragg peak is over half a perfect crystal's. Glassy ones have 0.15 to 0.4 of it, and some lie between.", "The hybrid's gaps of these glasses can miss those of real films by about 2 eV either way. Silica's is 9.9 eV against a measured 8.9 (Afanas'ev and Stesmans, 2000), and MgO's barriers on GaN are 2.3 eV for holes and 0.1 for electrons, against a measured 1.2 and 2.8 (Supardan and colleagues, 2019)."], "percent_of_stacks_with_a_gap": 100.0, "channel_gap_ev": 3.154, "values": {"electron_barrier_ev": 1.685, "hole_barrier_ev": 0.992, "insulator_gap_ev": 5.831, "density_g_cm3": 8.108, "optical_permittivity": 3.685}, "standard_errors_of_sampling": {"electron_barrier_ev": 0.125, "hole_barrier_ev": 0.092, "insulator_gap_ev": 0.09, "density_g_cm3": 0.067, "optical_permittivity": 0.021}, "partly_crystallised_but_counted_with_the_rest": {"stacks": "2 of 10", "cells_of_the_glass": "1 of 6"}, "definitions": "The barrier for holes is the channel's valence edge less the insulator's, and that for electrons is the insulator's conduction edge less the channel's. By our own rule, the glass's valence edge passes over one filled level for every 20 anions, which in oxides usually puts it 0.2 to 0.7 eV under the highest, and with nitrogen can put it further. Its conduction edge passes over up to as many empty levels that are spread over fewer than ten atoms.", "run_times": ["r²SCAN and HSE06 on the channel's crystal in our DFT code (4 atoms): 11 s on 16 vCPUs (Intel Xeon).", "melt, quench and vibrations of the glass with PET-MAD, 6 runs (102 atoms): 1,659 to 2,259 s each on 4 vCPUs (AMD EPYC).", "r²SCAN relaxation of the glass in our DFT code, 6 runs (102 atoms): 188 to 782 s each on 16 vCPUs (AMD EPYC, Intel Xeon).", "levels of the glass in our DFT code, once with HSE06 and twice with dielectric-dependent PBE0, 6 runs (102 atoms): 270 to 829 s each on 16 vCPUs (AMD EPYC, Intel Xeon).", "melt and quench of the insulator on the channel with PET-MAD, 10 runs (279 atoms): 706 to 2,506 s each on 16 vCPUs (AMD EPYC, Intel Xeon).", "r²SCAN relaxation of the stack in our DFT code, 10 runs (369 atoms): 533 to 1,353 s each on 16 vCPUs (AMD EPYC, Intel Xeon)."]}